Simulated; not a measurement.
{"formula": "Sr7EuIr2O12", "space_group": "R32", "property": "band gap", "method": {"name": "HSE06, without phonons or spin–orbit coupling", "program": "dft", "known_error": "In our tests HSE06 and r²SCAN disagreed on which magnets are half-metals, as on Co₂MnSi and Co₂FeSi, and we have no test of one spin's gap against measurement."}, "notes": ["HSE06 exaggerates a metal's splitting of the spins, and can make a half-metal of one that really has no such gap, or no moments.", "The calculation keeps the crystal's symmetry, so it could miss a gap that needs orbitals or charges to order, or atoms to pair.", "Spin–orbit coupling, which is left out, can open a gap in a partly filled 4d or 5d shell.", "The remaining notes are on the crystal's structure and ground state.", "r²SCAN puts Eu's filled 4f levels too high, which narrows the gap of a compound of divalent Eu or closes it, and its volume can be 5% too small. It also binds trivalent Eu too weakly, by about 0.6 eV for each Eu atom beyond its usual error, in our test against measurement.", "Without a U, r²SCAN can turn an insulating oxide or halide with moments into a metal.", "r²SCAN can choose the wrong magnetic order in a metal."], "caution": "Some of these results are doubtful; see the notes after them.", "structure": {"cell": {"a": 9.78, "c": 11.674}, "sites": [["Sr", "3a", 0, 0, 0], ["Sr", "9d", 0.3649, 0, 0], ["Sr", "9e", 0.6313, 0, 0.5], ["Eu", "3b", 0, 0, 0.5], ["Ir", "6c", 0, 0, 0.2548], ["O", "18f", 0.0253, 0.183, 0.1521], ["O", "18f", 0.0261, 0.842, 0.6415]], "relaxed_in": "r²SCAN", "starting_structure": "a guess, made by putting other elements into another crystal's structure, and relaxing or resizing it with learned potentials"}, "values": {"band_gap_eV": 0.0, "gap_of_one_spin_eV": 1.7}, "ground_state": {"method": "r²SCAN", "program": "dft", "energy_above_hull_meV_per_atom": 3, "band_gap_eV": 0.0, "band_gap_with_spin_orbit_eV": 0.0, "magnetic_order": "ferromagnetic"}, "notes_on_the_results": {"notes": ["It is a half-metal in HSE06: the majority spin has a gap of 1.70 eV, with the Fermi level about 0.7 eV above the gap's lower edge.", "HSE06's state is the lower of two that were found with the d or f orbitals filled differently, by 5 meV per atom.", "In r²SCAN it is a half-metal too.", "The remaining notes are on the crystal's structure and ground state.", "Its Eu has a moment of about 6 μB, which marks it as trivalent, or nearly so. The real trivalent ion has no moment in its ground state, since its orbital moment, which is left out here, cancels its spin. r²SCAN also puts its one empty majority-spin 4f level at or just above the Fermi level, which closes any real gap or makes it far too narrow.", "The ground state's Fermi level lies about 0.5 eV below a gap of about 2.3 eV, with 2 holes between them for every 22 atoms."]}, "run_times": {"this_property": ["HSE06 single point with band energies, with its SCF unconverged (22 atoms, 54 k-points, bands at 5 k-points, spin-polarised): 2.4 min on 16 vCPUs (Intel Xeon).", "HSE06 single point with band energies (22 atoms, 54 k-points, bands at 5 k-points, spin-polarised): 15 min on 16 vCPUs (Intel Xeon).", "PBEsol+U single point, 2 runs (22 atoms, 3×3×3 k-mesh, spin-polarised): 21 to 31 s each on 4 vCPUs (AMD EPYC).", "PBEsol+U search for the lowest filling of the orbitals (22 atoms, 3×3×3 k-mesh, spin-polarised, light settings): 2.6 min on 4 vCPUs (AMD EPYC).", "HSE06 single point with band energies (22 atoms, 54 k-points, bands at 5 k-points, spin-polarised): 3.6 min on 32 vCPUs (AMD EPYC).", "Together these used 6.9 vCPU-hours."]}}